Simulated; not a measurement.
{"formula": "LaMgNi2Ge2", "space_group": "P-3m1", "property": "plasma frequency and Fermi velocity", "method": {"name": "r²SCAN", "program": "The DFT code and BoltzTraP2 26.3.1", "known_error": "In our tests on 28 metals, its plasma frequencies missed the measured ones by 13% in the median and were mostly too high, most of all in the magnets Fe and FeSn, at 1.7 and 2.6 times the measured."}, "notes": ["BoltzTraP2 interpolated the bands from 231 irreducible k-points. The sums over the Fermi surface are at 300 K, without spin–orbit coupling. The plasma frequency is Drude's, unscreened. All electrons are taken to have one mean free path λ, which isn't calculated. Correlations that make electrons heavier are left out."], "values": {"plasma_frequency_eV": 4.4, "rms_fermi_velocity_1e5_m_per_s": 4.53, "resistivity_times_mean_free_path_1e-16_ohm_m2": 12.4, "lowest_plasma_frequency_eV": 3.57, "highest_plasma_frequency_eV": 4.76, "resistivity_times_mean_free_path_along_best_axis_1e-16_ohm_m2": 10.5, "resistivity_times_mean_free_path_along_worst_axis_1e-16_ohm_m2": 19.2}, "structure": {"cell": {"a": 4.169, "c": 7.038}, "sites": [["La", "1a", 0, 0, 0], ["Mg", "1b", 0, 0, 0.5], ["Ni", "2d", "1/3", "2/3", 0.3556], ["Ge", "2d", "1/3", "2/3", 0.7099]], "relaxed_in": "r²SCAN", "starting_structure": "a calculated one from the Alexandria database"}, "ground_state": {"method": "r²SCAN", "program": "dft", "energy_above_hull_meV_per_atom": 15, "magnetic_order": "none"}, "notes_on_the_results": {"notes": ["The plasma frequency is 4.76 eV in the ab plane and 3.57 along c, with a root mean square of 4.40. On their own k-mesh, these sums have 0.64 states per eV and atom at the Fermi level.", "The resistivity times λ is 10.5 × 10⁻¹⁶ Ω m² in the ab plane and 19.2 along c, with a harmonic mean of 12.4."]}, "run_times": {"this_property": ["r²SCAN single point with band energies, 2 runs (6 atoms, 450 k-points): 12 s (bands at 94 k-points) and 15 s (bands at 231 k-points) on 4 vCPUs (AMD EPYC).", "r²SCAN single point with band energies (6 atoms, 450 k-points, bands at 320 k-points): 11 s on 16 vCPUs (AMD EPYC).", "BoltzTraP2, band interpolation and Boltzmann transport, 2 runs (6 atoms, 5 bands): 7 s (231 irreducible k-points) and 8 s (94 irreducible k-points) on 4 vCPUs (AMD EPYC).", "Together these used 5.7 vCPU-minutes."]}}